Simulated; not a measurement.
{"formula": "Cu2CdSiSe3S", "space_group": "Cm", "property": "point defect", "of": {"defect": "F on Se's site", "site": ["Se", "2a", 0.6423, 0, 0.2172]}, "method": {"name": "HSE06 supercell at one k-point, with the atoms held where r²SCAN left them after a search in PBEsol, and corrected for its size", "program": "VASP 6.6.1, with our DFT code for the band gap and the permittivities, and pydefect 0.10.1 for the correction"}, "notes": ["Only the nearest neighbours are listed, so longer bonds may be left out.", "A shallow level's depth isn't the hybrid's own, since the model takes its mass and permittivity from the study in r²SCAN.", "The remaining notes are on the crystal's structure and ground state.", "r²SCAN puts Cu's and Ag's filled d levels too high, so such a compound's gap is typically 0.6 to 1.1 eV too narrow, and can close."], "values": {"host_band_gap_eV": 1.67, "stable_charges": [1, 0], "transition_levels": [{"charges": "+1/0", "above_valence_band_eV": 1.66, "below_conduction_band_eV": 0.02, "kind": "shallow donor"}]}, "structure": {"cell": {"a": 7.996, "b": 8.022, "c": 6.658, "beta": 126.3}, "sites": [["Cu", "4b", 0, 0.2357, 0], ["Cd", "2a", 0.4883, 0, 0.4791], ["Si", "2a", 0.9994, 0, 0.4806], ["Se", "2a", 0.6423, 0, 0.2172], ["Se", "4b", 0.1274, 0.2235, 0.7484], ["S", "2a", 0.0897, 0, 0.2321]], "relaxed_in": "r²SCAN", "starting_structure": "a calculated one from the Open Quantum Materials Database"}, "ground_state": {"method": "r²SCAN", "program": "our DFT code", "energy_above_hull_meV_per_atom": 7, "magnetic_order": "none"}, "notes_on_the_results": {"notes": ["Charges from +1 to −1 were calculated, in a supercell of 48 atoms whose images lie 10.4 Å apart. There, at one mean-value k-point, away from Γ, VASP relaxed 13 defect structures with PBEsol, and then, with r²SCAN, the best at each charge that the defect held. A relaxation stops, often at its first step in the second functional, once it is predicted to gain under 4 meV more in the first or 8 meV in the second, and that gain is counted. One that runs out of steps may have up to 50 meV left. The size correction (after Kumagai and Oba) uses a static permittivity of 10.1 to 11.2 by axis. Of two sites it is on the one that is lowest at a charge of +1, by 0.10 eV in PBEsol. Its other charges were started only there, and on another site its levels may differ.", "VASP then ran HSE06 on three of the defect's structures and on the perfect cell, with the atoms held. Those are the states that were stable in r²SCAN or might become so, and the hybrid hasn't tested any other charge. The valence-band top is the perfect cell's highest level, moved by r²SCAN's step from its k-point to the true top, and the gap of 1.7 eV is HSE06's by our DFT code.", "As the Fermi level rises through the gap, the defect's charge goes from +1 to 0. (+1/0) is shallow: no deeper state of its electron was found, and a hydrogen-like model with a calculated band mass of 0.16 free-electron masses binds it by roughly 0.018 eV. No negative state was found to be stable in the gap (though the crossing (+1/−1) lies only 0.18 eV inside the conduction band).", "Counting from the valence-band top, the study from r²SCAN's energies, in the same gap, has (+1/0) at 1.59 eV.", "At a charge of +1, it has 1 Si at 1.61 Å, where Se had 1 Si at 2.30 Å, 2 Cu at 2.44 Å and 1 Cd at 2.66 Å (of which 2 Cu are now 3.48 Å away and 1 Cd is now 3.46 Å away), and lies 0.8 Å off the site."], "on_the_method": {"known_error": "Twenty donors' levels were 0.13 eV from measured ones on average, but the eight deeper than 0.1 eV were 0.3 off and the worst 1.2."}}, "run_times": {"this_property": ["Our DFT code, r²SCAN single point (8 atoms, 60 k-points): 9 s on 4 vCPUs (AMD EPYC).", "Our DFT code, HSE06 single point with band energies (8 atoms, 100 k-points, bands at 2 k-points): 2.0 min on 16 vCPUs (Intel Xeon).", "Our DFT code, r²SCAN single point with band energies (8 atoms, 5×5×5 k-mesh, bands at 4 k-points): 28 s on 4 vCPUs (Intel Xeon).", "Our DFT code, r²SCAN DFPT Γ-point phonons, permittivity and Born charges with their ground state (8 atoms, 128 k-points, 432-point k-mesh for the density and further k-points of its own for the field's response): 2.2 min on 16 vCPUs (AMD EPYC).", "pydefect, finite-size charge corrections, 14 runs: 2 to 5 s each on 4 vCPUs (Intel Xeon), summing to 45 s.", "Its runs, timed or not, include those on the perfect crystal, and the semilocal search for the defect's structures."]}}